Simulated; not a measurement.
{"formula": "La5Ni2Ge5", "space_group": "C2/m", "property": "orbital make-up of the electronic states", "method": {"name": "r²SCAN, with Löwdin's projections of the states", "program": "our DFT code", "known_error": "In our tests on 61 crystals, our DFT code and VASP agreed within 0.05 eV on a centre and 1 point on a share nine times in ten, but another choice of orbitals often changes a share by 10 to 60% of itself, and typically moves a centre by 0.1 eV, or by 0.3 for an early metal's d and 0.7 for a metal's p."}, "notes": ["Our DFT code projects the states on free atoms' orbitals, made orthogonal by Löwdin's method, and our own script averages over energy, so counts and shares are approximate.", "A shell's centre is the mean energy of the middle 80% of its filled states, over all its element's atoms, and its marks are the means around their 10% and 90% points. Its count includes its share of the bonds, so a formally empty shell has one too.", "Energies are from the Fermi level, and states are counted down to −12 eV, or −17 for La 5d, Ge 4s and Ge 4p. A shell may have gaps between its marks, so its centre is a mean and needn't be a level. Weight in a distant band can pull a mark far out, and the centre too.", "Densities of states are of both spins, and are converged to about 5%, except beside narrow peaks and in dips. Those at the Fermi level are averaged over about 0.1 eV, so beside a steep edge they take in its tail.", "The rest of the states lies in shells that aren't named, such as most elements' outer s, or in no orbital, as between the atoms. Most metals' empty p shells aren't projected on, so their neighbours' counts and shares take in part of that weight.", "The d shell of La is wide enough to take in part of the neighbours' states, so its weight in the filled states and at the Fermi level can be too high.", "The f shell of La is empty in the free atom, so its count is mixed in from other states, and its weight in the filled states and at the Fermi level depends much on the projection."], "structure": {"cell": {"a": 15.342, "b": 4.184, "c": 11.183, "beta": 126.23}, "sites": [["La", "2a", 0, 0, 0], ["La", "4i", 0.3068, 0, 0.4093], ["La", "4i", 0.3777, 0, 0.1911], ["Ni", "4i", 0.3861, 0, 0.7319], ["Ge", "2c", 0, 0, 0.5], ["Ge", "4i", 0.0704, 0, 0.3255], ["Ge", "4i", 0.3099, 0, 0.8681]], "relaxed_in": "r²SCAN", "starting_structure": "a calculated one from the Alexandria database"}, "values": {"filled_shells": {"La 5d": {"electrons_per_atom": 2.1, "centre_eV": -2.12, "lower_mark_eV": -7.2, "upper_mark_eV": -0.4}, "La 4f": {"electrons_per_atom": 0.2, "centre_eV": -1.22, "lower_mark_eV": -4.1, "upper_mark_eV": -0.2}, "Ni 3d": {"electrons_per_atom": 8.9, "centre_eV": -1.73, "lower_mark_eV": -2.7, "upper_mark_eV": -0.7}, "Ge 4s": {"electrons_per_atom": 1.4, "centre_eV": -8.1, "lower_mark_eV": -9.4, "upper_mark_eV": -5.6}, "Ge 4p": {"electrons_per_atom": 3.0, "centre_eV": -1.98, "lower_mark_eV": -4.5, "upper_mark_eV": -0.4}}, "states_at_the_fermi_level_per_eV_per_atom": 0.64, "mean_states_per_eV_per_atom_in_ranges_from_the_fermi_level": {"−1.5 to 0 eV": 0.96, "−0.3 to 0 eV": 0.71, "0 to 0.3 eV": 0.62, "0 to 1.5 eV": 0.57}, "shares_at_the_fermi_level_percent": {"La 5d": 38, "Ge 4p": 33, "Ni 3d": 16, "La 4f": 6, "Ge 4s": 2, "the rest": 5}, "states_at_the_fermi_level_per_eV_per_atom_of_its_element": {"La 5d": 0.59, "La 4f": 0.09, "Ni 3d": 0.62, "Ge 4s": 0.029, "Ge 4p": 0.51}}, "ground_state": {"method": "r²SCAN", "program": "our DFT code", "energy_above_hull_meV_per_atom": 86, "magnetic_order": "none"}, "notes_on_the_results": {"notes": ["Within 1.5 eV of the Fermi level the density of states, per eV and atom and averaged over about 0.1 eV, is highest (1.42) at the lower end of that range. Within 1.5 eV of the Fermi level it is lowest (0.50) at +1.00 eV."]}, "run_times": {"this_property": ["Our DFT code, r²SCAN single point with density of states (12 atoms, 9×9×9 k-mesh, 17×17×17 k-mesh for the density of states): 3.8 min on 16 vCPUs (AMD EPYC)."]}}